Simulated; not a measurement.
{"formula": "LaIn3", "space_group": "Pm-3m", "property": "electron–phonon coupling and superconductivity", "method": {"name": "Harmonic phonons and their coupling to the electrons by linear response in r²SCAN, without spin–orbit coupling, and then the isotropic Eliashberg equations, with an assumed μ* of 0.13, the conventional value (arXiv:cond-mat/9604124), which we take at the phonons' root mean square energy", "program": "dft", "known_error": "In our tests on 39 superconductors it gave 0.3 to 5.5 times the measured transition temperature, and typically 1.3 times, on 20 its λ was typically 1.5 times the value inferred from experiment, and a few metals that hardly superconduct, or don't, got transitions of up to 12 K."}, "notes": ["The mesh of phonons stands for a supercell 14 Å wide. The electrons' smearing of 0.4 eV, with which the phonons were calculated, can hide a weak charge-density wave. For the sums over the Fermi surface, the phonons and their coupling were interpolated onto a much denser mesh.", "Our own script gets the gap at 0 K, which is Δ and not 2Δ, from the isotropic transition by Mitrović's fit, the coherence length from that gap, and the penetration depth from λ and the plasma energy, as means over directions for a crystal without defects.", "The remaining notes are on the crystal's structure and ground state.", "A real form can lie above another if it is made at high pressure or temperature. DFT can also misrank two forms, as r²SCAN puts rutile above anatase, and hcp Co above bcc."], "caution": "Some of these results are doubtful; see the notes after them.", "values": {"electron_phonon_coupling_lambda": 0.58, "lambda_by_the_element_that_moves": {"La": 0.13, "In": 0.45}, "three_lowest_branches_share_of_lambda_percent": 34, "most_strongly_coupled_share_of_the_zone_that_gives_half_of_lambda_percent": 46, "superconducting_temperature_K": 1.4, "superconducting_temperature_at_other_mu_star_K": {"0.10": 2.1, "0.16": 0.82}, "superconducting_temperature_anisotropic_K": 1.5, "superconducting_temperature_by_mcmillans_formula_K": 1.5, "superconducting_temperature_by_allen_and_dynes_formula_K": 1.6, "superconducting_gap_meV": 0.21, "gap_spread_percent": 30, "london_penetration_depth_nm": 42, "coherence_length_nm": 510, "sommerfeld_coefficient_with_phonon_enhancement_mJ_per_K2_per_mol_of_formula_units": 8.7, "states_of_both_spins_at_fermi_level_per_eV_per_atom": 0.58, "plasma_energy_eV": 6.0, "root_mean_square_fermi_speed_1e6_m_per_s": 0.79, "coupling_weighted_logarithmic_mean_phonon_energy_meV": 9.5, "coupling_weighted_root_mean_square_phonon_energy_meV": 11, "lambda_times_mean_square_phonon_energy_meV2": 70, "phonon_energy_below_which_half_of_lambda_lies_meV": 9.8, "highest_phonon_energy_meV": 18}, "measured": ["The measured electron–phonon coupling is 0.44, by McMillan's formula (quoted by Tütüncü et al., Physical Review B, 2018).", "The measured superconducting critical temperature is 0.71 K (quoted by Johnson et al., arXiv:1112.3083, 2011).", "The measured Sommerfeld coefficient is 6.3 mJ/K² per mole of formula units (quoted by Bittar et al., arXiv:1107.2587, 2011).", "The coupling isn't measured directly. It is fitted to a tunnelling spectrum, or worked out from the critical temperature with an assumed Coulomb repulsion.", "A measured coefficient includes the enhancement of the electrons' mass by phonons and by spin fluctuations.", "Measured: Sommerfeld coefficient 1.57 mJ/(K²·mol of atoms) (AuCu3 type).", "Measured: Sommerfeld coefficient 1.57 mJ/(K² mol of atoms).", "Measured: superconducting temperature 0.71 K (L1_2)."], "structure": {"cell": {"a": 4.767}, "sites": [["La", "1a", 0, 0, 0], ["In", "3c", 0, 0.5, 0.5]], "relaxed_in": "r²SCAN", "starting_structure": "a calculated one from the Materials Project"}, "ground_state": {"method": "r²SCAN", "program": "dft", "energy_above_hull_meV_per_atom": 10, "magnetic_order": "none"}, "notes_on_the_results": {"notes": ["The anisotropic transition temperature is from equations that let the gap vary over the Fermi surface, and follow the density of states away from the Fermi level. At a quarter of that temperature, the middle 90% of the states at the Fermi level have gaps of 0.19 to 0.26 meV, a spread of 30% of their mean.", "With an eighth of the points on the mesh for the Fermi surface, λ comes out 1% higher, and the transition within 0.1 K. The full mesh's density of states is within 3% of the converged one. The phonons' own mesh wasn't refined. The phonons were calculated directly at none of the wavevectors that would double the primitive cell, so an instability there could be missed.", "The remaining notes are on the crystal's structure and ground state.", "The crystal lies 10 meV per atom above another structure of this formula, one built by analogy with a form of LaAl₃, in space group P6_3/mmc."]}, "run_times": {"this_property": ["r²SCAN single point (4 atoms, 5×5×5 k-mesh): 3 s on 4 vCPUs (AMD EPYC 9R45).", "r²SCAN relaxation, 2 runs (4 atoms, 4 steps): 11 s (500 k-points) and 11 s (2,048 k-points) on 4 vCPUs.", "r²SCAN DFPT electron–phonon coupling with its ground state, Boltzmann resistivity and Eliashberg equations (4 atoms, 9×9×9 k-mesh, 3×3×3 q-mesh, 20×20×20 fine k- and q-mesh): 2.9 min on 16 vCPUs (AMD EPYC).", "Together these used 48 vCPU-minutes."]}}